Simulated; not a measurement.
{"formula": "CePd2Ga3", "space_group": "P6/mmm", "property": "magnetic moments under pressure", "method": {"name": "r²SCAN, from cells of slightly less and more volume with the shape and atoms relaxed, at 0 K", "program": "dft", "known_error": "In our tests of r²SCAN on three strongly magnetic metals, the net moment's fall with pressure was within 12% of the measured one in two of them, but three times too small in YFe₂, and in 29 crystals whose d ln m/d ln V was 1 or more, another meta-GGA found no magnetic order in half, and typically differed by a factor of two in the rest."}, "notes": ["The remaining notes are on the crystal's structure and ground state.", "r²SCAN leaves the 4f electron of trivalent Ce at the Fermi level, which can make an insulator a metal. A partly filled 4f shell has several states in r²SCAN, and a calculation can end in one that is up to 0.1 eV per atom above the lowest.", "r²SCAN can give a metal moments that are too large, or that the real one lacks, and can choose the wrong order."], "caution": "Some of these results are doubtful; see the notes after them.", "structure": {"cell": {"a": 5.382, "c": 4.29}, "sites": [["Ce", "1a", 0, 0, 0], ["Pd", "2c", "1/3", "2/3", 0], ["Ga", "3g", 0.5, 0, 0.5]], "relaxed_in": "r²SCAN", "starting_structure": "a measured one from the Crystallography Open Database"}, "values": {"log_moment_slope_with_log_volume": 1.1, "hydrostatic_bulk_modulus_GPa": 111}, "ground_state": {"method": "r²SCAN", "program": "dft", "energy_above_hull_meV_per_atom": 13, "magnetic_order": "antiferromagnetic", "kind_of_order_is_decided_in_this_method": false}, "notes_on_the_results": {"notes": ["With 2% less and more volume (steps of 0.02 in ln V), and the shape and atoms relaxed, in the same magnetic order, the pressure changes by +2.32 and −2.11 GPa, which is a bulk modulus of 111 GPa. Each 1% of volume changes a by 0.38% and c by 0.25%.", "The integral of the spin density's size, which is 0.17 μB per atom, changes by −2.26% when squeezed and by +2.12% when stretched, so d ln m/d ln V is 1.10.", "Its elastic constants didn't settle whether the structure is mechanically stable, and these results are for it with its symmetry kept.", "The remaining notes are on the crystal's structure and ground state.", "The magnetic order is undecided, since the lowest states are too close to rank with confidence."]}, "run_times": {"this_property": ["r²SCAN relaxation in a fixed cell, 9 runs (12 atoms, 500 k-points, spin-polarised): from 37 s to 3.2 min (both of those: 1 step) on 16 vCPUs (AMD EPYC), summing to 15 min."]}}